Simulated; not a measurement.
{"formula": "Ba4Se3S", "space_group": "Pmmm", "property": "dielectric response", "method": {"name": "r²SCAN perturbation theory for the field, and r²SCAN+rVV10 finite displacements for the vibrations, at 0 K", "program": "dft", "known_error": "In our tests against measurements, in r²SCAN, electronic permittivities of main-group and closed-shell compounds were typically 4% too high (65 crystals), and static ones under 20 were 4% off (85, mostly measured at room temperature)."}, "notes": ["The indices and the reflectance, at normal incidence, hold well below the gap and above the vibrations, and the polarisability is by Clausius and Mossotti's relation. A single permittivity is a mean over directions, and the single index and the reflectance follow from the mean electronic permittivity. The principal indices are listed lowest first, and the birefringence is their spread.", "Tensors have x along a and y in the plane of a and b, and a Born tensor is that of the atom at its site's listed position, with a row for each direction of the field. An element's sites are numbered in the structure's order.", "The listed frequencies are harmonic, at Γ and transverse, with each degenerate set given once. Stability away from Γ wasn't calculated.", "The remaining notes are on the crystal's structure and ground state.", "The gap in r²SCAN+rVV10 is typically 20 to 30% too narrow, by our tests."], "structure": {"cell": {"a": 4.632, "b": 6.559, "c": 9.273}, "sites": [["Ba", "1a", 0, 0, 0], ["Ba", "1c", 0, 0, 0.5], ["Ba", "2t", 0.5, 0.5, 0.2571], ["Se", "1e", 0, 0.5, 0], ["Se", "2s", 0.5, 0, 0.2514], ["S", "1g", 0, 0.5, 0.5]], "relaxed_in": "r²SCAN+rVV10", "starting_structure": "a calculated one from the Open Quantum Materials Database"}, "values": {"static_permittivity": 12.3, "electronic_permittivity": 4.7, "ionic_permittivity": 7.62, "refractive_index": 2.17, "principal_refractive_indices": [2.168, 2.168, 2.169], "birefringence": 0.001, "reflectance_below_the_gap": 0.136, "electronic_polarisability_Å3_per_formula_unit": 37.2, "static_permittivity_tensor": [[12.2, 0, 0], [0, 12.6, 0], [0, 0, 12.2]], "electronic_permittivity_tensor": [[4.7, 0, 0], [0, 4.7, 0], [0, 0, 4.7]], "born_charges_e": [{"site": "Ba1", "mean": 2.53, "tensor": [[2.52, 0, 0], [0, 2.56, 0], [0, 0, 2.51]]}, {"site": "Ba2", "mean": 2.55, "tensor": [[2.58, 0, 0], [0, 2.47, 0], [0, 0, 2.6]]}, {"site": "Ba3", "mean": 2.55, "tensor": [[2.54, 0, 0], [0, 2.57, 0], [0, 0, 2.54]]}, {"site": "Se1", "mean": -2.51, "tensor": [[-2.48, 0, 0], [0, -2.58, 0], [0, 0, -2.48]]}, {"site": "Se2", "mean": -2.52, "tensor": [[-2.53, 0, 0], [0, -2.5, 0], [0, 0, -2.53]]}, {"site": "S", "mean": -2.62, "tensor": [[-2.64, 0, 0], [0, -2.58, 0], [0, 0, -2.65]]}], "infrared_active_frequencies_cm-1": [55, 56, 63, 80, 90, 104, 109, 116, 119, 121, 123, 128, 144, 155, 188], "permittivity_that_each_adds": [0.02, 0.03, 0.09, 0.01, 0.32, 1.06, 0.54, 1.59, 1.81, 0.84, 0.1, 0.04, 0.37, 0.57, 0.23], "other_optical_frequencies_cm-1": [62, 70, 106, 111, 126, 142], "highest_polar_longitudinal_frequency_cm-1": 217}, "ground_state": {"method": "r²SCAN+rVV10", "program": "dft", "energy_above_hull_meV_per_atom": 6, "magnetic_order": "none"}, "notes_on_the_results": {"notes": ["Of the 7.62 that the ions add to the mean permittivity, 1.81 comes from the vibration at 119 cm⁻¹ (kinetic energy 58% Se and 40% Ba), 1.59 from that at 116 cm⁻¹ (57% Ba and 37% Se) and 1.06 from that at 104 cm⁻¹ (77% Se and 23% Ba). The lowest vibration that adds 0.1 or more is at 90 cm⁻¹ (75% Ba and 25% Se), and adds 0.32. The polar vibrations' mean frequency, weighted by what each adds and taken over inverse squares, is 116 cm⁻¹.", "The lowest optical vibration's kinetic energy is 67% Ba and 30% Se, and the highest one's 83% S and 10% Se.", "The structure's symmetry forbids piezoelectricity."]}, "run_times": {"this_property": ["r²SCAN+rVV10 finite-difference Γ-point phonons with their ground state (8 atoms, 48 k-points): 34 s on 16 vCPUs (Intel Xeon).", "r²SCAN DFPT permittivity and Born charges with their ground state (8 atoms, 48 k-points, further k-points of its own for the field's response): 44 s on 16 vCPUs (Intel Xeon).", "Together these used 21 vCPU-minutes."]}}